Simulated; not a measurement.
{"formula": "Ca2LaMg2", "space_group": "Cmcm", "property": "electric field gradients and quadrupole couplings", "method": {"name": "r²SCAN", "program": "dft", "known_error": "In our tests on 74 crystals, none a known magnet or with a U, 83 quadrupole couplings lay typically 10% from the measured ones, but small ones can be far off, and in four salts with nearly degenerate d orbitals Fe's Mössbauer splittings were mostly 1.6 to 3 times too large."}, "notes": ["The gradients are for atoms at rest. Vzz is the tensor's principal value of largest size. A coupling is the size of eQVzz/h, for the isotope's tabulated quadrupole moment Q (Stone, IAEA, INDC(NDS)-0833, 2021). A site's number counts its element's sites in the structure's order.", "The gradients are those of the magnetic state, whose order, uneven filling of the orbitals or slight distortion can give a site a gradient or an asymmetry that the structure's symmetry forbids. Where it makes a site's atoms differ, the largest is given. An NQR line leaves out the hyperfine field of that order, which would split it.", "The remaining notes are on the crystal's structure and ground state.", "r²SCAN can give a metal moments that are too large, or that the real one lacks, and can choose the wrong order."], "caution": "Some of these results are doubtful; see the notes after them.", "values": {"sites": {"Ca1": {"Vzz_1e21_V_per_m2": 0.47, "asymmetry": 0.3, "isotope": "43Ca", "quadrupole_coupling_size_MHz": 0.462, "highest_NQR_line_MHz": 0.098}, "Ca2": {"Vzz_1e21_V_per_m2": 1.67, "asymmetry": 0.61, "isotope": "43Ca", "quadrupole_coupling_size_MHz": 1.64, "highest_NQR_line_MHz": 0.338}, "La": {"Vzz_1e21_V_per_m2": 0.85, "asymmetry": 0.34, "Vzz_axis": "along a", "isotope": "139La", "quadrupole_coupling_size_MHz": 4.21, "highest_NQR_line_MHz": 0.893}, "Mg1": {"Vzz_1e21_V_per_m2": -0.13, "asymmetry": 0.51, "isotope": "25Mg", "quadrupole_coupling_size_MHz": 0.64, "highest_NQR_line_MHz": 0.183}, "Mg2": {"Vzz_1e21_V_per_m2": 0.4, "asymmetry": 0.04, "isotope": "25Mg", "quadrupole_coupling_size_MHz": 1.9, "highest_NQR_line_MHz": 0.571}}}, "structure": {"cell": {"a": 3.914, "b": 29.838, "c": 5.766}, "sites": [["Ca", "4c", 0, 0.0446, 0.25], ["Ca", "4c", 0, 0.2315, 0.25], ["La", "4c", 0, 0.8535, 0.25], ["Mg", "4c", 0, 0.4478, 0.25], ["Mg", "4c", 0, 0.6363, 0.25]], "relaxed_in": "r²SCAN", "starting_structure": "a calculated one from the Alexandria database"}, "ground_state": {"method": "r²SCAN", "program": "dft", "energy_above_hull_meV_per_atom": 54, "magnetic_order": "ferromagnetic", "kind_of_order_is_decided_in_this_method": false}, "notes_on_the_results": {"notes": ["At Ca1, Ca2, Mg1 and Mg2, a coarser mesh of k-points may change the gradient by up to a quarter, or by 0.04 × 10²¹ V/m² where it is small.", "The remaining notes are on the crystal's structure and ground state.", "The magnetic order is undecided, since a rougher run with opposed spins, which are slight within the atomic spheres, ended near or below parallel spins and wasn't followed up."]}, "run_times": {"this_property": ["r²SCAN single point with electric field gradients, 2 runs (10 atoms, spin-polarised): 1.7 min (720 k-points) and 4.6 min (1,750 k-points) on 16 vCPUs (AMD EPYC)."]}}